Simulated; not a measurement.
{"formula": "La6Ag5Au", "space_group": "Cmmm", "property": "Mössbauer parameters", "of": {"nucleus": "197Au"}, "method": {"name": "r²SCAN", "program": "dft", "known_error": "Those of linear gold(I) were 11 to 38% too small, and those of square-planar gold(III) up to 1.9 mm/s off, most of all where the measured one is near zero."}, "notes": ["Spin–orbit coupling is left out, which can move the gradients at and beside Au. In our tests it moved some heavy elements' by next to nothing, and Bi's in Bi₂Se₃ by over half.", "The line was fitted to shifts from −1.47 to +2.45 mm/s, so one outside that range may be further off."], "values": {"sites": {"Au": {"isomer_shift_mm_per_s": null, "quadrupole_splitting_mm_per_s": 0.16, "Vzz_1e21_V_per_m2": 1.47, "asymmetry": 0.27, "Vzz_axis": "along b"}}}, "structure": {"cell": {"a": 5.375, "b": 16.158, "c": 7.626}, "sites": [["La", "4k", 0, 0, 0.2562], ["La", "8n", 0, 0.3365, 0.2511], ["Ag", "2b", 0.5, 0, 0], ["Ag", "4i", 0, 0.1675, 0], ["Ag", "4j", 0, 0.1735, 0.5], ["Au", "2c", 0.5, 0, 0.5]], "relaxed_in": "r²SCAN", "starting_structure": "a calculated one from the Alexandria database"}, "ground_state": {"method": "r²SCAN", "program": "dft", "energy_above_hull_meV_per_atom": 15, "magnetic_order": "none"}, "notes_on_the_results": {"notes": ["The parameters are for atoms at rest. Velocities are for the γ ray of 77.3 keV. The splitting has the sign of eQVzz, for the ground level's tabulated quadrupole moment Q of +547 mb (Stone, IAEA, INDC(NDS)-0833, 2021).", "At Au the isomer shift comes out as +6.51 mm/s.", "At Au, a coarser mesh of k-points changes the quadrupole splitting by 0.02 mm/s.", "By Löwdin's projections in the DFT code, Au's d orbitals hold 9.57 electrons, and dxy + dx²−y² − (dxz + dyz)/2 − dz² is 0.00, with z along the axis of Vzz. These counts move charge from anions to cations, so they compare only between sites with like neighbours, and to about 0.03 electron. A positive imbalance makes Vzz more positive, but uneven p orbitals, which aren't counted, often outweigh it.", "The isomer shift is against a source in Pt, from the density at the nucleus by a straight line that is fitted to the measured shifts of 12 sites. It misses those by nearly a fifth of their range, so the shift isn't given as a value."]}, "run_times": {"this_property": ["r²SCAN single point with electric field gradients (12 atoms, 560 k-points): 2.2 min on 4 vCPUs (Intel Xeon).", "r²SCAN single point with electric field gradients on a coarser k-mesh as a check (12 atoms, 270 k-points): 48 s on 4 vCPUs (Intel Xeon).", "r²SCAN single point (12 atoms, 270 k-points): 22 s on 16 vCPUs (AMD EPYC).", "Together these used 18 vCPU-minutes."]}}